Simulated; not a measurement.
{"material": "amorphous SiO₂/largely crystalline HfO₂ with an oxide layer of C, at 10.9×10¹⁴ cations/cm²", "family": "thinner and thicker dipole layers between amorphous silica and largely crystalline hafnia", "design": {"dopant": "C", "codopant": null, "share": 50, "cations": 12}, "added_cations_1e14_per_cm2": {"C": 10.88}, "method": "Learned potentials made this structure. NEP89 quenched the two films, and PET-MAD relaxed them, and then, with every mass set to 25 u, melted the middle of the stack at 5000 K, held it at 3200 K for 4.5 ps, cooled it to 1400 K in 9 ps and then to 100 K, and relaxed it. r²SCAN at 500 eV (PAW, Γ point, dipole correction) then relaxed it for up to 12 steps, towards 0.12 eV/Å. Atoms tagged 0 stayed where the potentials put them, and those tagged 2 moved as one body. The undoped stacks' and crystalline oxides' values were calculated beforehand in the DFT code, with the same PAW files. A threshold shift is the vacuum step of a blank, which is the same stack with a layer of HfO₂, less this stack's. In trials with C alone, at eight cations a cell, no chain of bonds joined the silica to the hafnia in 12 of 16 cells. The shift of such a cell is that of two separate faces with the oxide between them, and not of a bonded gate stack. About half of the carbon was free CO₂. The blank's layer has as many cations as this one. What HSE06 adds to the blank is taken from a blank with eight. No cell was tested for whether bonds still join the silica to the hafnia.", "check_against_measurements": "At this dose the method failed its check. With La, Al and Y, mean shifts from the blank were 0.37 V off, where predicting no shift gives 0.29, though the three came out in the measured order. From the stack with no layer, which wasn't the check's zero, they were 0.20 V off. The measured values were interpolated or scaled from other doses, and the other elements and quantities are unchecked at this one. No measured shift was compared for C.", "limits": "There is no silicon channel, gate metal or fixed charge, and the layer was put at the interface by hand. The potentials have no explicit long-range electrostatics. PET-MAD's energies favour large dipoles more than r²SCAN's do, so it probably exaggerates differences between layers. The slab's free faces can set its gap. The melt's height is fixed by an assumed volume for each oxide, which the added thickness mostly repeats.", "note": "This is one small glass. Its step scatters from glass to glass by 0.6 to 1.2 V, depending on the layer, so only the mean of many is a prediction. A state's shares are as the DFT code divides it among the atoms, and another division would give other shares.", "zero_of_the_shifts": "The blank only adds HfO₂ to HfO₂, which should shift nothing, yet its vacuum step lies 0.41 ± 0.05 V from that of the stack with no layer, for an unknown cause. So the zero of these shifts is unsure by about that much, and those from the blank were mostly more negative than the measured ones.", "r2SCAN": {"vacuum_step_hafnia_less_silica_eV": 1.002, "slab_gap_eV": 2.905, "highest_filled_state_shares": {"O": 0.95, "Si": 0.0, "Hf": 0.05, "C": 0.0}, "lowest_empty_state_shares": {"O": 0.62, "Si": 0.37, "Hf": 0.0, "C": 0.02}, "threshold_shift_V": -2.566, "largest_force_left_eV_per_angstrom": 0.327, "dopants": {"C": {"effective_coordination_number": 1.92, "oxygen_bond_angstrom": 1.158, "share_of_its_oxygens_on_Si": 0.0, "share_of_its_oxygens_on_Hf": 0.13}}, "Si_O_Si_bridges": 47, "oxygens_on_one_Si": 2, "O_O_bonds": 1}, "structure_from_the_learned_potentials": {"cell_angstrom": [10.5, 10.5, 32.0], "elements": "O O O O O O Si O O O O O Si Si O O Si O O Si O O Si Si O O O Si O Si Si O O O O O Si O O O Si O O Si Si Si O Si Si Si Si Si O O Si Si O O O O O Si O O Si O O O O O O O Hf O Hf Hf O Hf Hf Hf O Hf O O O O O O O Hf Hf O Hf Hf O O O O Hf O O O Hf O O O O Hf O O O O O Hf O O O Hf Hf Hf O Hf O O O Hf Hf O O O O O O O O O O Hf Hf O O O Hf O O C O O O C C C O O O C O C O O O O O C O C C O C C O O O C O O O O O O", "tags": "110111010000111101000011111101010110011010100010111110011111100110000001211121212222122121212111212211212112111221112111122221221122122221211122111111111111111111111111111111111111", "positions_angstrom": [[0.454, 9.129, 11.23], [3.642, 1.856, 13.037], [5.738, 10.232, 6.191], [5.485, 3.766, 12.824], [2.321, 7.264, 11.815], [0.02, 4.049, 10.677], [6.43, 6.566, 7.42], [10.256, 6.483, 11.732], [1.25, 0.537, 7.304], [0.655, 1.933, 5.184], [3.642, 8.702, 6.629], [6.142, 5.999, 8.941], [3.871, 3.431, 12.765], [5.16, 6.908, 9.918], [10.036, 1.359, 9.02], [4.633, 10.109, 12.557], [0.728, 7.141, 7.82], [2.343, 2.088, 9.153], [9.621, 7.134, 5.274], [8.644, 1.46, 8.159], [10.139, 5.967, 7.578], [3.02, 0.403, 5.511], [3.744, 6.675, 12.373], [0.485, 0.078, 12.026], [7.474, 1.982, 12.967], [5.021, 2.033, 9.774], [7.07, 9.617, 12.605], [9.889, 4.895, 11.991], [0.461, 9.756, 5.079], [5.638, 8.916, 12.179], [0.999, 1.764, 8.341], [4.505, 5.991, 11.094], [2.16, 6.698, 7.168], [0.945, 7.301, 9.447], [6.913, 3.485, 10.81], [4.944, 6.432, 6.705], [1.363, 0.512, 5.688], [7.489, 2.462, 8.664], [7.297, 0.849, 10.696], [7.773, 0.113, 7.932], [3.685, 1.199, 9.403], [8.379, 9.39, 5.762], [8.236, 4.963, 18.6], [7.14, 9.61, 6.819], [4.124, 10.233, 6.569], [3.674, 7.267, 7.34], [0.433, 4.038, 12.978], [10.28, 2.947, 6.169], [0.866, 7.54, 11.057], [7.827, 0.54, 12.218], [3.29, 0.431, 12.324], [6.624, 2.163, 9.966], [8.839, 6.169, 15.356], [0.056, 8.493, 7.225], [9.87, 8.713, 5.772], [1.103, 3.241, 11.659], [9.417, 0.255, 12.476], [1.871, 10.371, 12.92], [2.716, 3.629, 11.557], [0.839, 1.632, 11.523], [8.337, 4.58, 12.551], [9.252, 5.818, 6.222], [8.962, 2.128, 6.707], [5.773, 8.258, 10.664], [7.07, 3.487, 12.399], [9.746, 4.379, 5.578], [3.961, 7.389, 8.935], [6.796, 8.162, 7.483], [7.65, 5.815, 6.627], [4.055, 0.388, 8.062], [0.745, 3.134, 7.484], [3.222, 0.348, 10.691], [5.168, 6.694, 25.391], [3.999, 0.688, 18.401], [5.177, 0.444, 21.681], [8.662, 5.698, 21.637], [5.167, 2.81, 26.864], [6.925, 8.366, 22.766], [3.417, 4.106, 26.494], [1.658, 0.441, 21.622], [1.668, 2.81, 26.867], [6.919, 9.357, 26.492], [10.418, 0.327, 25.106], [6.917, 2.856, 24.91], [6.893, 1.742, 21.293], [5.17, 8.062, 26.862], [5.167, 0.002, 26.916], [1.672, 9.476, 23.03], [3.416, 2.855, 24.91], [1.653, 5.699, 21.654], [3.418, 9.356, 26.492], [5.173, 9.479, 23.084], [6.915, 4.106, 26.494], [10.413, 3.109, 22.75], [6.893, 9.79, 21.248], [6.917, 4.545, 21.217], [3.418, 0.328, 25.103], [3.205, 4.4, 13.942], [8.666, 6.692, 25.392], [10.421, 8.106, 24.906], [1.846, 0.302, 19.161], [8.667, 1.706, 23.224], [10.418, 9.354, 26.493], [1.671, 1.701, 23.229], [3.419, 5.578, 25.105], [10.415, 6.985, 21.28], [5.163, 1.71, 23.257], [1.667, 6.692, 25.39], [3.44, 1.738, 21.277], [1.665, 4.232, 23.051], [8.661, 4.236, 23.039], [8.668, 8.061, 26.863], [8.667, 0.003, 26.921], [6.911, 3.124, 22.746], [3.376, 6.996, 21.291], [2.138, 3.213, 18.76], [10.418, 2.854, 24.912], [8.651, 0.446, 21.61], [10.415, 8.364, 22.75], [3.412, 3.118, 22.742], [10.43, 1.738, 21.287], [5.169, 1.443, 25.392], [3.419, 8.105, 24.908], [1.667, 5.252, 26.918], [5.167, 5.252, 26.919], [5.16, 5.711, 21.583], [1.667, 1.442, 25.394], [8.669, 2.811, 26.867], [6.947, 6.994, 21.314], [5.156, 4.235, 22.999], [8.664, 5.252, 26.92], [6.916, 5.578, 25.105], [1.654, 6.949, 23.248], [6.921, 8.107, 24.907], [1.667, 8.06, 26.861], [6.92, 0.33, 25.104], [1.668, 0.001, 26.92], [3.42, 8.363, 22.758], [10.416, 4.106, 26.496], [8.669, 9.478, 23.028], [5.159, 6.941, 23.214], [8.682, 6.944, 23.246], [8.67, 1.443, 25.395], [10.415, 5.578, 25.106], [8.886, 3.864, 15.602], [9.828, 7.475, 18.527], [9.534, 0.721, 18.145], [5.288, 6.506, 19.189], [5.662, 7.173, 16.077], [1.25, 3.328, 15.719], [5.473, 7.624, 18.901], [5.823, 6.042, 15.882], [4.864, 7.709, 12.978], [3.39, 4.552, 21.212], [4.239, 4.104, 18.348], [7.914, 9.886, 15.7], [4.501, 2.28, 15.861], [7.77, 3.91, 18.416], [7.322, 2.865, 18.225], [1.234, 4.411, 16.131], [3.705, 5.754, 13.758], [8.979, 9.432, 15.754], [8.798, 7.936, 18.798], [2.929, 0.489, 18.772], [0.353, 7.013, 18.249], [8.873, 5.016, 15.47], [1.716, 7.865, 15.426], [5.636, 8.725, 18.62], [4.147, 1.197, 15.645], [9.051, 0.618, 19.148], [10.423, 9.784, 21.236], [3.455, 9.792, 21.244], [3.769, 0.118, 15.462], [3.19, 3.667, 18.564], [6.853, 10.349, 15.652], [6.018, 4.91, 15.726], [2.454, 8.078, 16.295], [1.272, 2.227, 15.353], [10.414, 4.543, 21.232], [0.974, 7.657, 14.56]]}, "structure_after_r2SCAN": {"cell_angstrom": [10.5, 10.5, 32.0], "elements": "O O O O O O Si O O O O O Si Si O O Si O O Si O O Si Si O O O Si O Si Si O O O O O Si O O O Si O O Si Si Si O Si Si Si Si Si O O Si Si O O O O O Si O O Si O O O O O O O Hf O Hf Hf O Hf Hf Hf O Hf O O O O O O O Hf Hf O Hf Hf O O O O Hf O O O Hf O O O O Hf O O O O O Hf O O O Hf Hf Hf O Hf O O O Hf Hf O O O O O O O O O O Hf Hf O O O Hf O O C O O O C C C O O O C O C O O O O O C O C C O C C O O O C O O O O O O", "tags": "110111010000111101000011111101010110011010100010111110011111100110000001211121212222122121212111212211212112111221112111122221221122122221211122111111111111111111111111111111111111", "positions_angstrom": [[0.43, 9.016, 11.279], [3.619, 1.733, 13.126], [5.738, 10.232, 6.191], [5.466, 3.637, 12.862], [2.293, 7.135, 11.834], [0.002, 3.928, 10.738], [6.43, 6.566, 7.42], [10.245, 6.362, 11.756], [1.25, 0.537, 7.304], [0.655, 1.933, 5.184], [3.642, 8.702, 6.629], [6.142, 5.999, 8.941], [3.857, 3.299, 12.825], [5.139, 6.867, 9.923], [10.038, 1.358, 9.014], [4.609, 10.009, 12.564], [0.728, 7.141, 7.82], [2.34, 2.058, 9.167], [9.621, 7.134, 5.274], [8.644, 1.46, 8.159], [10.139, 5.967, 7.578], [3.02, 0.403, 5.511], [3.73, 6.574, 12.377], [0.463, -0.035, 12.07], [7.464, 1.875, 13.016], [5.025, 1.97, 9.82], [7.046, 9.522, 12.64], [9.876, 4.779, 12.051], [0.461, 9.756, 5.079], [5.621, 8.821, 12.208], [0.999, 1.764, 8.341], [4.479, 5.924, 11.07], [2.16, 6.698, 7.168], [0.919, 7.253, 9.456], [6.921, 3.4, 10.874], [4.944, 6.432, 6.705], [1.363, 0.512, 5.688], [7.49, 2.433, 8.71], [7.294, 0.771, 10.733], [7.773, 0.113, 7.932], [3.678, 1.161, 9.429], [8.379, 9.39, 5.762], [7.57, 5.493, 19.278], [7.14, 9.61, 6.819], [4.124, 10.233, 6.569], [3.674, 7.267, 7.34], [0.425, 3.929, 13.036], [10.28, 2.947, 6.169], [0.844, 7.43, 11.079], [7.808, 0.439, 12.261], [3.267, 0.336, 12.36], [6.629, 2.093, 10.011], [8.908, 5.89, 15.71], [0.056, 8.493, 7.225], [9.87, 8.713, 5.772], [1.085, 3.125, 11.721], [9.396, 0.141, 12.516], [1.851, 10.266, 12.945], [2.701, 3.493, 11.615], [0.807, 1.523, 11.566], [8.334, 4.467, 12.621], [9.252, 5.818, 6.222], [8.962, 2.128, 6.707], [5.769, 8.19, 10.687], [7.06, 3.381, 12.464], [9.746, 4.379, 5.578], [3.961, 7.389, 8.935], [6.796, 8.162, 7.483], [7.65, 5.815, 6.627], [4.055, 0.388, 8.062], [0.745, 3.134, 7.484], [3.205, 0.312, 10.718], [4.185, 6.807, 25.547], [2.936, 0.513, 18.455], [4.196, 0.537, 21.83], [7.689, 5.8, 21.782], [4.184, 2.923, 27.02], [5.94, 8.462, 22.918], [2.434, 4.219, 26.65], [0.674, 0.535, 21.788], [0.685, 2.924, 27.022], [5.936, 9.47, 26.648], [9.435, 0.44, 25.262], [5.934, 2.97, 25.066], [5.921, 1.834, 21.452], [4.187, 8.175, 27.018], [4.184, 0.116, 27.072], [0.691, 9.586, 23.185], [2.432, 2.968, 25.065], [0.68, 5.791, 21.81], [2.435, 9.47, 26.648], [4.185, 9.589, 23.229], [5.932, 4.219, 26.65], [9.433, 3.214, 22.908], [5.915, 9.881, 21.398], [5.933, 4.627, 21.376], [2.435, 0.442, 25.258], [3.202, 4.311, 13.974], [7.682, 6.806, 25.548], [9.438, 8.22, 25.061], [0.773, 0.324, 19.286], [7.687, 1.826, 23.38], [9.435, 9.467, 26.649], [0.696, 1.813, 23.375], [2.436, 5.692, 25.261], [9.436, 7.086, 21.428], [4.174, 1.82, 23.396], [0.684, 6.806, 25.546], [2.452, 1.835, 21.412], [0.689, 4.342, 23.209], [7.686, 4.348, 23.182], [7.685, 8.174, 27.019], [7.684, 0.116, 27.077], [5.935, 3.22, 22.909], [2.417, 7.086, 21.444], [1.424, 3.252, 18.902], [9.435, 2.967, 25.068], [7.673, 0.542, 21.789], [9.43, 8.461, 22.91], [2.432, 3.208, 22.9], [9.446, 1.832, 21.444], [4.186, 1.556, 25.547], [2.436, 8.219, 25.063], [0.684, 5.365, 27.073], [4.184, 5.366, 27.074], [4.18, 5.793, 21.766], [0.684, 1.556, 25.549], [7.686, 2.925, 27.022], [5.95, 7.091, 21.447], [4.173, 4.339, 23.17], [7.681, 5.365, 27.076], [5.933, 5.692, 25.26], [0.678, 7.063, 23.389], [5.938, 8.22, 25.062], [0.684, 8.174, 27.017], [5.937, 0.444, 25.26], [0.685, 0.115, 27.075], [2.438, 8.461, 22.91], [9.434, 4.22, 26.652], [7.684, 9.584, 23.194], [4.183, 7.057, 23.369], [7.694, 7.059, 23.382], [7.686, 1.557, 25.551], [9.432, 5.692, 25.262], [8.974, 3.589, 16.026], [9.457, 7.88, 18.751], [8.27, 0.871, 18.243], [4.309, 6.402, 19.299], [5.695, 7.129, 16.078], [1.471, 3.579, 15.9], [4.558, 7.521, 19.054], [5.874, 6.01, 15.831], [4.844, 7.609, 12.989], [2.413, 4.63, 21.362], [3.712, 3.635, 18.928], [8.046, 9.593, 15.773], [4.78, 1.788, 16.089], [7.116, 4.46, 18.965], [6.712, 3.458, 18.579], [1.284, 4.686, 16.19], [3.752, 5.632, 13.748], [9.087, 9.082, 15.853], [8.39, 8.336, 18.79], [1.87, 0.412, 18.889], [0.021, 7.425, 18.65], [8.947, 4.739, 15.867], [1.992, 7.543, 15.837], [4.79, 8.613, 18.775], [4.271, 0.781, 15.82], [7.953, 0.748, 19.312], [9.438, 9.874, 21.39], [2.465, 9.879, 21.378], [3.756, -0.224, 15.543], [2.567, 3.456, 18.961], [7.011, 10.112, 15.681], [6.074, 4.888, 15.604], [2.625, 7.539, 16.808], [1.65, 2.464, 15.629], [9.447, 4.629, 21.382], [1.362, 7.554, 14.862]]}, "run_times": ["melt and quench of 2 cells with the learned potential PET-MAD, 64 runs (180 atoms): 2,877 to 6,051 s each on 4 vCPUs (AMD EPYC, Intel Xeon).", "r²SCAN relaxation, 117 runs (180 atoms): 285 to 1,718 s each on 16 vCPUs (AMD EPYC, Intel Xeon).", "HSE06 single point, 3 runs (180 atoms): 545 to 676 s each on 16 vCPUs (AMD EPYC).", "r²SCAN relaxation, 4 runs (180 atoms): 902 to 1,943 s each on 16 vCPUs (AMD EPYC, Intel Xeon)."]}